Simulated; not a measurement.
{"formula": "La8Ge5As", "space_group": "I-4", "property": "magnetic ground state among collinear orders", "method": {"name": "r²SCAN", "program": "dft", "known_error": "On metals with no moment on V to Ni or in an f shell in our tests, it told rightly whether a magnet has a net moment or is an antiferromagnet in 4 of 7, gave moments to 7 of 18 that have no magnetic order, and made weak magnets' moments several times too large. Its competing phases and elements may have used any of our builds. Put on one zero, their energies agreed within 0.13 meV per atom in nine of ten, but about one magnetic run in fifty ended in another state."}, "structure": {"cell": {"a": 9.37, "c": 9.36}, "sites": [["La", "8g", 0.0656, 0.3156, 0.9399], ["La", "8g", 0.0677, 0.1841, 0.309], ["Ge", "2a", 0, 0, 0], ["Ge", "8g", 0.1255, 0.2489, 0.625], ["As", "2c", 0, 0.5, 0.25]], "relaxed_in": "r²SCAN", "starting_structure": "a calculated one from the Alexandria database"}, "values": {"magnetic_order": "none", "kind_of_order_is_decided_in_this_method": true, "net_moment_μB_per_formula_unit": 0.0}, "ground_state": {"method": "r²SCAN", "program": "dft", "energy_above_hull_meV_per_atom": 6}, "notes_on_the_results": {"notes": ["No lower state came from starting with parallel spins."]}}